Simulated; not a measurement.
{"formula": "Sr5As2OSe", "space_group": "Cmc2_1", "property": "band gap", "method": {"name": "HSE06, without phonons or spin–orbit coupling, but for the values that name the coupling", "program": "dft", "known_error": "In our tests on 150 semiconductors to which it gave 1 to 4 eV, HSE06 missed the measured gap by 0.3 eV on average, and was up to about 1 eV too narrow in ionic ones."}, "notes": ["Coordinates of k are in the reciprocal axes of the conventional cell."], "structure": {"cell": {"a": 4.488, "b": 17.719, "c": 12.851}, "sites": [["Sr", "4a", 0, 0.0185, 0], ["Sr", "4a", 0, 0.1431, 0.2419], ["Sr", "4a", 0, 0.1611, 0.6039], ["Sr", "4a", 0, 0.2162, 0.9247], ["Sr", "4a", 0, 0.4839, 0.2305], ["As", "4a", 0, 0.3572, 0.568], ["As", "4a", 0, 0.3953, 0.9257], ["O", "4a", 0, 0.0269, 0.6698], ["Se", "4a", 0, 0.3125, 0.2622]], "relaxed_in": "r²SCAN+rVV10", "starting_structure": "a calculated one from the Alexandria database"}, "values": {"band_gap_eV": 1.62, "gap_type": "indirect", "valence_top_at": "zone-boundary point k = (0, 1, 0)", "conduction_bottom_at": "Γ", "least_direct_gap_eV": 1.69, "least_direct_gap_at": "Γ", "band_gap_with_spin_orbit_eV": 1.6}, "ground_state": {"method": "r²SCAN+rVV10", "program": "dft", "energy_above_hull_meV_per_atom": 86, "band_gap_eV": 1.32, "magnetic_order": "none"}, "notes_on_the_results": {"notes": ["The gap with spin–orbit coupling is HSE06's, less the 0.02 eV that the coupling takes from the gap in r²SCAN on this structure."]}, "run_times": {"this_property": ["HSE06 single point with band energies (18 atoms, 48 k-points, bands at 1 k-point): 40 s on 32 vCPUs (AMD EPYC).", "r²SCAN single point, 2 runs (18 atoms): 22 s (24 k-points) and 50 s (96 k-points) on 4 vCPUs (AMD EPYC).", "r²SCAN single point with band energies (18 atoms, 24 k-points, bands at 48 k-points): 21 s on 16 vCPUs (AMD EPYC).", "r²SCAN single point with band energies (18 atoms, 24 k-points, bands at 8 k-points): 32 s on 4 vCPUs (AMD EPYC).", "r²SCAN+SOC single point with band energies (18 atoms, 24 k-points, with a search for the band edges over many further k-points): 2.4 min on 16 vCPUs (AMD EPYC).", "Together these used 73 vCPU-minutes.", "Of these, the runs added for a study of the band edges with spin–orbit coupling (methods run: r²SCAN, r²SCAN+SOC) used 51 vCPU-minutes.", "A calculation may also rest on runs that weren't added for it."]}}